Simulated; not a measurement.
{"formula": "PbSO4", "space_group": "Pnma", "property": "relaxed structure and ground state", "method": {"name": "vdW-DF2", "program": "VASP 6.6.1", "in_general": "The crystal is relaxed with density functional theory in VASP, a plane-wave PAW code, using vdW-DF2, a nonlocal van der Waals functional, with spin. DFT starts from a learned potential's guess (PET-MAD or PET-OMat) where that lies near the starting structure, and from the starting structure too where the guess goes far. A few collinear magnetic orders are tried wherever a moment survives, and the relaxation keeps the starting symmetry unless such an order lowers it. All this is at 0 K, for perfectly ordered crystals, without zero-point energy, spin–orbit coupling or a Hubbard U. VASP gives the energies, forces and stresses, and our own optimiser moves the atoms and the cell, with the stress corrected for the finite cutoff.", "caveats": ["Spin–orbit coupling, which is left out, may narrow this gap. In our tests on 186 insulators with lead, pooled over methods from PBE and r²SCAN to hybrids and G₀W₀, it took 0.3 eV off the gap in the median, and up to 1.4."]}, "values": {"volume_Å3_per_atom": 14.37, "density_g_per_cm3": 5.84, "formation_energy_eV_per_atom": -1.487, "band_gap_eV": 3.83, "least_direct_gap_eV": 4.01, "magnetic_order": "none"}, "structure": {"cell": {"a": 8.623, "b": 5.597, "c": 7.145}, "sites": [["Pb", "4c", 0.1848, 0.25, 0.1663], ["S", "4c", 0.0631, 0.25, 0.6817], ["O", "4c", 0.1938, 0.25, 0.5415], ["O", "4c", 0.4074, 0.25, 0.9076], ["O", "8d", 0.0797, 0.0295, 0.8061]], "relaxed_in": "vdW-DF2", "starting_structure": "a measured one from the Crystallography Open Database", "before_relaxation": {"space_group": "Pnma", "cell": {"a": 8.48, "b": 5.398, "c": 6.958}, "sites": [["Pb", "4c", 0.1878, 0.25, 0.1672], ["S", "4c", 0.0638, 0.25, 0.6837], ["O", "4c", 0.1928, 0.25, 0.5474], ["O", "4c", 0.4079, 0.25, 0.9047], ["O", "8d", 0.0809, 0.0253, 0.809]]}}, "measured": ["Measured at an unlisted temperature: a = 8.480 Å, b = 5.398 Å and c = 6.958 Å (Antao, American Mineralogist, 2012; COD 9015524). The relaxed volume is 8.3% larger. In the measured cell, the relaxed fractional coordinates put every atom within 0.05 Å of its measured place."], "notes_on_the_results": {"notes": ["Relaxed PbSO₄: space group Pnma, 24 atoms in the primitive cell, 14.37 Å³ per atom, 5.84 g/cm³", "Neighbours: Pb has 10 O at 2.66 to 3.12 Å [2 more O at 3.38 Å]. S has 4 O (1 at 1.49, 1 at 1.51 and 2 at 1.53 Å). O1 has 1 S at 1.51 Å and 3 Pb (1 at 2.68 and 2 at 3.12 Å). O2 has 1 S at 1.49 Å and 1 Pb at 2.66 Å (S–O–Pb 162°). O3 has 1 S at 1.53 Å and 3 Pb (1 at 2.75, 1 at 2.77 and 1 at 2.99 Å).", "Formation energy: −1.487 eV per atom, from fcc Pb (space group Fm-3m), orthorhombic S₈ (space group Fddd) and O₂ molecules.", "Magnetism: no moments survive from a start with parallel spins.", "Band gap (vdW-DF2): 3.83 eV, indirect, from a point near k = (0, 0.28, 0) to the zone-boundary point k = (0, 0.5, 0.5). The least direct gap is 4.01 eV, at the zone-boundary point k = (0, 0.5, 0.5). Spin–orbit coupling, which is left out, may narrow this gap. In our tests on 186 insulators with lead, pooled over methods from PBE and r²SCAN to hybrids and G₀W₀, it took 0.3 eV off the gap in the median, and up to 1.4. Here k is in the reciprocal axes of the conventional cell."]}, "run_times": {"this_calculation": ["VASP, vdW-DF2 single point (24 atoms, 16 k-points, spin-polarised, light settings): 79 s on 32 vCPUs (Intel Xeon).", "The learned potential PET-OMat, finite-difference Hessian to precondition DFT's relaxation, 2 runs (24 atoms): 10 s each on 4 vCPUs (Intel Xeon).", "VASP, vdW-DF2 relaxation, 2 runs (24 atoms): 6.3 min (16 k-points, 9 steps) and 22 min (72 k-points, 3 steps) on 32 vCPUs (AMD EPYC).", "VASP, vdW-DF2 single point with band energies (24 atoms, 24 k-points, bands at 80 k-points): 9.7 min on 32 vCPUs (AMD EPYC).", "Together these used 21 vCPU-hours."]}}